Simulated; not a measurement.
{"formula": "Li2CaTa2O7", "space_group": "Cmcm", "property": "band gap under pressure", "method": {"name": "r²SCAN, from cells of slightly less and more volume with the shape and atoms relaxed, at 0 K", "program": "dft", "known_error": "In our tests of r²SCAN on nine mostly stiff crystals without moments, the gap's dE/d ln V was on average 1.0 eV from the measured one and its dE/dP 7 meV per GPa, though a soft crystal's error per GPa can be many times that."}, "notes": ["The slopes leave out spin–orbit coupling, which can change them.", "The remaining notes are on the crystal's structure and ground state.", "A real form can lie above another if it is made at high pressure or temperature. DFT can also misrank two forms, as r²SCAN puts rutile above anatase, and hcp Co above bcc.", "In a wide-gap oxide of Ti, V, Nb, Ta, Mo or W, the gap in r²SCAN is typically 0 to 15% below the measured edge of absorption, by our tests."], "caution": "Some of these results are doubtful; see the notes after them.", "structure": {"cell": {"a": 18.077, "b": 5.511, "c": 5.529}, "sites": [["Li", "8e", 0.237, 0, 0], ["Ca", "4c", 0, 0.2499, 0.25], ["Ta", "8g", 0.1127, 0.7461, 0.25], ["O", "4c", 0, 0.8312, 0.25], ["O", "8e", 0.1198, 0, 0], ["O", "8e", 0.4158, 0, 0], ["O", "8g", 0.2147, 0.6961, 0.25]], "relaxed_in": "r²SCAN", "starting_structure": "a calculated one from the Materials Project"}, "values": {"gap_slope_with_pressure_meV_per_GPa": null, "gap_slope_with_log_volume_eV": null, "least_direct_gap_slope_with_log_volume_eV": null, "hydrostatic_bulk_modulus_GPa": 131}, "ground_state": {"method": "r²SCAN", "program": "dft", "energy_above_hull_meV_per_atom": 6, "band_gap_eV": 3.13, "band_gap_with_spin_orbit_eV": 3.12, "magnetic_order": "none"}, "notes_on_the_results": {"notes": ["With 2% less and more volume (steps of 0.02 in ln V), and the shape and atoms relaxed, the pressure changes by +2.72 and −2.52 GPa, which is a bulk modulus of 131 GPa. Each 1% of volume changes a by 0.60%, b by 0.18% and c by 0.22%.", "The r²SCAN gap changes by +15 meV when squeezed and by −25 meV when stretched. Those make no single slope. The squeezed side alone gives a dE/d ln V of −0.77 eV and the stretched side −1.27, and neither counts as a result.", "The least direct gap changes by +15 meV when squeezed and by −26 meV when stretched. Those make no single slope. The squeezed side alone gives a dE/d ln V of −0.75 eV and the stretched side −1.30, and neither counts as a result.", "Its elastic constants didn't settle whether the structure is mechanically stable, and these results are for it with its symmetry kept.", "The remaining notes are on the crystal's structure and ground state.", "The crystal lies 6 meV per atom above another structure of this formula, one from the Materials Project in space group Pnma."]}, "run_times": {"this_property": ["r²SCAN relaxation in a fixed cell, 6 runs (24 atoms, 189 k-points): from 9 s (2 steps) to 21 s (6 steps) on 16 vCPUs, summing to 1.8 min.", "r²SCAN single point with band energies, 3 runs (24 atoms, 36 k-points, bands at 35 k-points): 7 to 9 s each on 16 vCPUs, summing to 24 s.", "Together these used 35 vCPU-minutes."]}}